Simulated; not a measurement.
{"formula": "Si7C", "space_group": "P-43m", "property": "surface energy and work function", "of": {"face": "(1 1 0)", "termination": "half a plane of Si, with Si at 0.18 Å beneath it as cut"}, "method": {"name": "r²SCAN on a slab", "program": "dft", "known_error": "In our r²SCAN tests, work functions were 0.2 eV too low on average and up to 0.7 (37 faces of 16 crystals), and five elements' mean surface energies within 21% of measurement; compounds' are untested."}, "notes": ["The surface stress is rough: in our test on one face of a metal, it went from 0.8 to 1.9 N/m with the mesh and the thickness.", "The cut leaves half of one plane on each side, and a face that ends in a whole plane can have very different values.", "The cut breaks 15.9 Si–Si (2.32 Å) bonds per nm², for the two new faces together.", "The slab is bare and stoichiometric. A learned potential (PET-OMat) chose its cut and starting positions, from which r²SCAN relaxed it. A reconstruction may have been missed, and no other thickness was tried."], "structure": {"cell": {"a": 5.172}, "sites": [["Si", "3c", 0, 0.5, 0.5], ["Si", "4e", 0.2249, 0.2249, 0.2249], ["C", "1a", 0, 0, 0]], "relaxed_in": "r²SCAN", "starting_structure": "an ordered model of a disordered alloy, made by putting other elements into a structure from the Materials Project or the Crystallography Open Database and relaxing it with the learned potential PET-OMat", "slab": {"atoms": 48, "thickness_A": 11.0, "surface_cell": {"a": 7.31, "b": 10.34, "gamma": 90.0}}}, "values": {"surface_energy_J_per_m2": 1.45, "work_function_eV": 4.84, "tensile_surface_stress_averaged_over_directions_N_per_m": 5.0, "outer_atoms_move_out_from_slab_middle_A": {"Si": -0.29}}, "ground_state": {"method": "r²SCAN", "program": "dft", "energy_above_hull_meV_per_atom": 261, "magnetic_order": "none"}, "notes_on_the_results": {"notes": ["Relaxing forms new Si–Si bonds of 2.53 Å in place of severed ones.", "The slab has a gap of 0.12 eV, at whose middle the Fermi level is taken.", "Another cut of this face gives 1.46 J/m², as the mean of its two sides."]}, "run_times": {"this_property": ["The learned potential PET-OMat, first guess at the structure, which DFT may not use (8 atoms): 11 s on 4 vCPUs (AMD EPYC).", "The learned potential PET-OMat, screening and relaxations of candidate slabs, 4 runs (at most 112 atoms): from 61 s (1 face) to 4.6 min (9 faces) on 16 vCPUs, summing to 7.9 min.", "r²SCAN relaxation in a fixed cell, 6 runs (cell with vacuum): from 17 s (24 atoms, 35 k-points, 7 steps) to 2.0 min (80 atoms, 14 k-points, 8 steps) on 16 vCPUs (AMD EPYC), summing to 5.2 min.", "r²SCAN single point, 9 runs: from 19 s (16 atoms, 858 k-points) to 98 s (80 atoms, 33 k-points, cell with vacuum) on 16 vCPUs (AMD EPYC), summing to 6.3 min.", "r²SCAN single point, 3 runs (8 atoms): from 14 s (1,573 k-points) to 39 s (1,595 k-points) on 4 vCPUs (AMD EPYC), summing to 90 s.", "r²SCAN single point with band energies, 4 runs (cell with vacuum): from 46 s (24 atoms, 121 k-points, bands at 38 k-points) to 77 s (48 atoms, 48 k-points, bands at 14 k-points) on 16 vCPUs (AMD EPYC), summing to 4.3 min.", "Together these used 6.5 vCPU-hours.", "These runs were for 6 cuts of its faces together."]}}